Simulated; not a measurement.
{"material": "amorphous SiO₂/largely crystalline HfO₂ with an oxide layer of 50% Al and 50% Mg, at 3.6×10¹⁴ cations/cm²", "family": "thinner and thicker dipole layers between amorphous silica and largely crystalline hafnia", "design": {"dopant": "Mg", "codopant": "Al", "share": 50, "cations": 4}, "added_cations_1e14_per_cm2": {"Al": 1.81, "Mg": 1.81}, "method": "Learned potentials made this structure. NEP89 quenched the two films, and PET-MAD relaxed them, and then, with every mass set to 25 u, melted the middle of the stack at 5000 K, held it at 3200 K for 4.5 ps, cooled it to 1400 K in 9 ps and then to 100 K, and relaxed it. r²SCAN at 500 eV (PAW, Γ point, dipole correction) then relaxed it for up to 12 steps, towards 0.12 eV/Å. Atoms tagged 0 stayed where the potentials put them, and those tagged 2 moved as one body. The undoped stacks' and crystalline oxides' values were calculated beforehand in the DFT code, with the same PAW files. A threshold shift is the vacuum step of a blank, which is the same stack with a layer of HfO₂, less this stack's. The blank's layer has as many cations as this one. What HSE06 adds to the blank is taken from a blank with eight. No cell was tested for whether bonds still join the silica to the hafnia.", "check_against_measurements": "At this dose the method failed its check. With La, Al and Y, mean shifts from the blank were 0.165 V off, where predicting no shift gives 0.166, though the three came out in the measured order. From the stack with no layer, which wasn't the check's zero, they were 0.05 V off. The measured values were interpolated or scaled from other doses, and the other elements and quantities are unchecked at this one. Measured with Al alone, in other stacks: +40 mV for each 10¹⁴/cm² (Suarez-Segovia et al., IEEE Electron Device Letters), and +0.12 V for 0.56 nm of its oxide (Zheng et al., IEEE Transactions on Electron Devices, 2022). Measured with Mg alone, in other stacks: −0.2 V (Ritzenthaler et al., ICICDT 2015) and −0.5 V (Sato et al., VLSI Symposium 2008), both at unknown doses.", "limits": "There is no silicon channel, gate metal or fixed charge, and the layer was put at the interface by hand. The potentials have no explicit long-range electrostatics. PET-MAD's energies favour large dipoles more than r²SCAN's do, so it probably exaggerates differences between layers. The slab's free faces can set its gap. The melt's height is fixed by an assumed volume for each oxide, which the added thickness mostly repeats.", "note": "This is one small glass. Its step scatters from glass to glass by 0.6 to 1.2 V, depending on the layer, so only the mean of many is a prediction. A state's shares are as the DFT code divides it among the atoms, and another division would give other shares.", "zero_of_the_shifts": "The blank only adds HfO₂ to HfO₂, which should shift nothing, yet its vacuum step lies 0.21 ± 0.05 V from that of the stack with no layer, for an unknown cause. So the zero of these shifts is unsure by about that much, and those from the blank were mostly more negative than the measured ones. This layer's mean shift is negative from the blank and positive from the stack with no layer, so the calculation doesn't show which way it moves a threshold.", "threshold_shift_of_all_cells_V": {"mean": -0.054, "standard_error": 0.075, "cells": 126, "mean_from_the_stack_with_no_layer": 0.156}, "r2SCAN": {"vacuum_step_hafnia_less_silica_eV": -0.364, "slab_gap_eV": 4.03, "highest_filled_state_shares": {"Si": 0.0, "O": 0.95, "Hf": 0.05, "Al": 0.0, "Mg": 0.0}, "lowest_empty_state_shares": {"Si": 0.04, "O": 0.49, "Hf": 0.45, "Al": 0.01, "Mg": 0.02}, "threshold_shift_V": -1.328, "largest_force_left_eV_per_angstrom": 0.381, "dopants": {"Al": {"effective_coordination_number": 3.96, "oxygen_bond_angstrom": 1.763, "share_of_its_oxygens_on_Si": 0.75, "share_of_its_oxygens_on_Hf": 0.25}, "Mg": {"effective_coordination_number": 3.9, "oxygen_bond_angstrom": 2.019, "share_of_its_oxygens_on_Si": 0.86, "share_of_its_oxygens_on_Hf": 0.29}}, "Si_O_Si_bridges": 40, "oxygens_on_one_Si": 16, "O_O_bonds": 0}, "structure_from_the_learned_potentials": {"cell_angstrom": [10.5, 10.5, 28.0], "elements": "Si Si O O O Si O Si Si O O Si O O Si O O O O O O Si O O Si Si Si Si O O O Si O O O O Si O Si O O O O O Si O O O Si O O Si O Si O O Si O O O Si O Si O O O O O Si O Si O Hf O Hf O O O O O O O O O Hf Hf Hf Hf O O O O O O O Hf Hf Hf O O O O O Hf Hf O O O O Hf O Hf O O O Hf O Hf Hf O Hf O O Hf O O O O Hf Hf Hf O Hf O O O O O Hf O Hf O O O Al O Mg O Al O O O Mg", "tags": "110100111011100001001011010000100110001000000011011111000101111100111011111111111121212121222112112221222221222212122122121212212121112121111222111111111", "positions_angstrom": [[0.746, 6.029, 13.773], [5.686, 7.515, 9.803], [6.332, 1.3, 5.451], [6.139, 9.106, 13.755], [5.314, 8.679, 8.658], [4.929, 1.329, 6.304], [3.82, 2.531, 11.461], [8.946, 4.17, 10.6], [2.599, 0.235, 14.075], [9.841, 3.925, 7.178], [7.923, 4.248, 11.864], [8.168, 1.374, 15.344], [3.538, 8.003, 16.278], [1.359, 10.039, 5.697], [8.41, 9.022, 7.645], [3.289, 8.158, 5.878], [5.456, 6.79, 6.674], [9.906, 5.43, 10.58], [3.045, 9.826, 7.89], [9.927, 9.384, 7.216], [4.454, 6.516, 10.247], [8.284, 3.799, 7.639], [1.622, 1.353, 10.9], [1.563, 1.446, 14.157], [10.483, 0.13, 6.343], [0.616, 6.527, 10.778], [7.74, 1.018, 6.225], [6.879, 6.454, 7.369], [4.402, 2.863, 6.385], [0.426, 1.409, 7.213], [9.989, 0.269, 10.194], [3.821, 6.833, 6.657], [3.861, 0.31, 5.614], [5.468, 4.491, 12.214], [1.773, 6.708, 14.836], [8.003, 7.577, 7.04], [0.567, 2.962, 7.604], [3.082, 6.84, 8.135], [0.195, 1.726, 10.291], [7.867, 2.301, 7.212], [8.279, 9.181, 9.237], [9.19, 0.723, 5.471], [6.716, 6.516, 8.988], [3.444, 5.372, 6.03], [4.472, 10.071, 8.664], [1.948, 3.514, 7.03], [8.87, 2.214, 14.094], [4.035, 0.198, 10.114], [2.856, 9.693, 6.26], [7.204, 6.623, 12.964], [9.57, 2.658, 11.127], [3.34, 5.81, 9.317], [6.148, 8.298, 11.089], [6.845, 5.069, 12.871], [8.104, 3.951, 9.231], [0.556, 2.949, 9.222], [3.469, 4.04, 6.98], [1.969, 9.327, 14.526], [7.447, 10.14, 7.007], [0.867, 2.596, 16.695], [4.967, 2.976, 12.536], [3.264, 0.136, 12.512], [2.071, 8.11, 15.619], [1.1, 6.63, 12.299], [3.98, 4.497, 8.485], [5.157, 0.792, 7.838], [1.873, 5.788, 10.018], [8.622, 9.117, 11.873], [3.173, 1.078, 11.165], [7.414, 4.981, 6.944], [9.376, 9.221, 10.459], [0.016, 7.998, 10.301], [8.185, 6.124, 15.255], [3.92, 5.318, 17.694], [7.751, 6.697, 18.394], [4.068, 0.373, 14.788], [9.418, 5.5, 18.99], [7.091, 4.583, 14.367], [8.229, 2.227, 16.745], [0.86, 8.342, 16.715], [6.045, 1.953, 18.781], [9.357, 8.105, 18.887], [2.442, 9.52, 22.541], [7.601, 5.04, 17.232], [2.44, 2.835, 21.015], [0.242, 2.908, 14.748], [5.939, 8.084, 21.021], [0.498, 6.866, 18.387], [4.19, 6.681, 20.535], [6.12, 1.797, 12.352], [9.442, 9.516, 22.545], [7.69, 9.203, 20.728], [2.439, 1.459, 22.488], [1.004, 5.09, 17.543], [9.594, 4.374, 15.589], [4.192, 0.17, 22.112], [4.217, 1.017, 18.339], [9.333, 9.075, 16.672], [2.44, 6.71, 22.49], [0.69, 9.203, 20.725], [0.693, 6.682, 20.534], [6.556, 1.09, 15.136], [0.69, 3.953, 20.722], [5.94, 2.836, 21.015], [7.691, 0.169, 22.114], [2.438, 4.268, 22.542], [7.689, 6.683, 20.534], [9.44, 2.565, 18.911], [4.189, 1.432, 20.531], [7.691, 5.419, 22.114], [0.693, 1.431, 20.529], [9.441, 2.835, 21.015], [7.51, 9.849, 17.353], [5.942, 4.264, 22.544], [5.985, 7.701, 18.988], [4.19, 5.419, 22.116], [7.692, 1.431, 20.531], [6.162, 9.036, 15.89], [0.691, 5.419, 22.113], [9.441, 6.706, 22.488], [0.801, 1.303, 18.413], [4.191, 3.954, 20.727], [2.368, 0.204, 18.329], [9.441, 8.085, 21.019], [9.79, 0.112, 18.099], [4.194, 9.206, 20.724], [9.44, 1.455, 22.484], [9.721, 6.42, 14.039], [2.442, 8.086, 21.018], [2.64, 3.918, 17.34], [0.691, 0.17, 22.111], [5.002, 10.094, 17.32], [4.236, 7.21, 18.039], [9.219, 0.16, 15.404], [5.94, 9.513, 22.549], [4.483, 2.924, 14.06], [9.441, 4.266, 22.542], [9.264, 6.912, 16.865], [7.852, 1.092, 18.424], [1.044, 4.407, 13.778], [9.383, 4.123, 17.543], [5.942, 1.454, 22.482], [7.691, 3.954, 20.725], [5.938, 6.705, 22.49], [7.148, 8.321, 12.518], [4.032, 2.387, 16.764], [7.988, 2.279, 12.412], [2.398, 7.624, 18.861], [4.902, 1.844, 15.342], [6.152, 7.211, 16.616], [2.453, 2.795, 18.903], [8.024, 8.292, 15.278], [5.268, 0.125, 13.11]]}, "structure_after_r2SCAN": {"cell_angstrom": [10.5, 10.5, 28.0], "elements": "Si Si O O O Si O Si Si O O Si O O Si O O O O O O Si O O Si Si Si Si O O O Si O O O O Si O Si O O O O O Si O O O Si O O Si O Si O O Si O O O Si O Si O O O O O Si O Si O Hf O Hf O O O O O O O O O Hf Hf Hf Hf O O O O O O O Hf Hf Hf O O O O O Hf Hf O O O O Hf O Hf O O O Hf O Hf Hf O Hf O O Hf O O O O Hf Hf Hf O Hf O O O O O Hf O Hf O O O Al O Mg O Al O O O Mg", "tags": "110100111011100001001011010000100110001000000011011111000101111100111011111111111121212121222112112221222221222212122122121212212121112121111222111111111", "positions_angstrom": [[0.917, 5.781, 13.678], [5.707, 7.544, 9.823], [6.332, 1.3, 5.451], [6.544, 8.895, 13.758], [5.314, 8.679, 8.658], [4.929, 1.329, 6.304], [3.937, 2.328, 11.745], [9.006, 4.009, 10.588], [2.949, -0.046, 14.098], [9.841, 3.925, 7.178], [8.053, 3.997, 11.894], [8.66, 1.059, 15.404], [3.942, 7.46, 16.188], [1.359, 10.039, 5.697], [8.41, 9.022, 7.645], [3.289, 8.158, 5.878], [5.456, 6.79, 6.674], [9.952, 5.286, 10.568], [3.045, 9.826, 7.89], [9.927, 9.384, 7.216], [4.471, 6.544, 10.253], [8.284, 3.799, 7.639], [1.728, 1.364, 10.929], [1.954, 1.19, 14.226], [10.483, 0.13, 6.343], [0.637, 6.406, 10.734], [7.74, 1.018, 6.225], [6.879, 6.454, 7.369], [4.402, 2.863, 6.385], [0.426, 1.409, 7.213], [10.203, 0.139, 10.074], [3.821, 6.833, 6.657], [3.861, 0.31, 5.614], [5.62, 4.265, 12.295], [1.975, 6.457, 14.709], [8.003, 7.577, 7.04], [0.567, 2.962, 7.604], [3.082, 6.84, 8.135], [0.304, 1.642, 10.255], [7.867, 2.301, 7.212], [8.279, 9.181, 9.237], [9.19, 0.723, 5.471], [6.716, 6.516, 8.988], [3.444, 5.372, 6.03], [4.472, 10.071, 8.664], [1.948, 3.514, 7.03], [9.27, 1.95, 14.136], [4.087, 0.192, 10.115], [2.856, 9.693, 6.26], [7.323, 6.439, 12.419], [9.62, 2.474, 11.071], [3.371, 5.811, 9.317], [6.138, 8.427, 11.098], [7.016, 4.941, 12.808], [8.104, 3.951, 9.231], [0.556, 2.949, 9.222], [3.469, 4.04, 6.98], [2.382, 9.05, 14.62], [7.447, 10.14, 7.007], [1.362, 2.312, 16.729], [5.176, 2.759, 12.716], [3.36, -0.171, 12.457], [2.485, 7.727, 15.589], [1.152, 6.526, 12.24], [3.98, 4.497, 8.485], [5.157, 0.792, 7.838], [1.902, 5.697, 9.973], [8.773, 9.05, 11.795], [3.243, 0.96, 11.265], [7.414, 4.981, 6.944], [9.492, 9.146, 10.369], [0.048, 7.861, 10.189], [8.536, 5.799, 15.459], [4.518, 4.924, 17.69], [8.426, 6.296, 18.544], [4.493, 0.112, 14.621], [10.102, 5.102, 19.041], [7.329, 4.587, 14.326], [8.834, 1.877, 16.814], [1.387, 7.979, 16.786], [6.664, 1.454, 18.81], [10.025, 7.702, 18.995], [3.1, 9.063, 22.613], [8.198, 4.688, 17.358], [3.098, 2.379, 21.087], [0.648, 2.689, 14.737], [6.597, 7.628, 21.093], [1.17, 6.508, 18.449], [4.848, 6.224, 20.607], [6.299, 1.554, 12.466], [10.099, 9.059, 22.617], [8.348, 8.746, 20.8], [3.097, 1.003, 22.56], [1.628, 4.758, 17.526], [10.047, 4.094, 15.648], [4.85, -0.287, 22.184], [4.84, 0.523, 18.386], [9.883, 8.744, 16.693], [3.098, 6.253, 22.562], [1.348, 8.746, 20.797], [1.351, 6.225, 20.606], [7.043, 0.798, 15.274], [1.348, 3.496, 20.794], [6.598, 2.38, 21.087], [8.349, -0.288, 22.186], [3.096, 3.811, 22.614], [8.347, 6.226, 20.606], [10.08, 2.17, 18.981], [4.847, 0.975, 20.603], [8.349, 4.963, 22.186], [1.351, 0.974, 20.601], [10.098, 2.378, 21.087], [8.075, 9.485, 17.425], [6.6, 3.807, 22.616], [6.617, 7.218, 18.996], [4.848, 4.963, 22.188], [8.35, 0.974, 20.602], [6.748, 8.727, 15.853], [1.349, 4.962, 22.185], [10.099, 6.25, 22.56], [1.414, 0.96, 18.463], [4.849, 3.497, 20.799], [2.958, -0.164, 18.421], [10.098, 7.628, 21.091], [10.426, -0.254, 18.074], [4.852, 8.749, 20.796], [10.098, 0.998, 22.556], [9.876, 6.049, 14.001], [3.1, 7.629, 21.09], [3.252, 3.517, 17.36], [1.349, -0.287, 22.183], [5.482, 9.509, 17.355], [4.862, 6.843, 17.928], [9.679, -0.18, 15.396], [6.598, 9.057, 22.621], [4.847, 2.77, 14.286], [10.099, 3.809, 22.614], [9.758, 6.627, 16.931], [8.495, 0.703, 18.484], [1.269, 4.164, 13.602], [10.055, 3.742, 17.606], [6.6, 0.997, 22.554], [8.349, 3.497, 20.797], [6.596, 6.248, 22.562], [7.364, 8.151, 12.387], [4.582, 1.878, 16.848], [8.178, 2.102, 12.561], [3.065, 7.217, 18.898], [5.37, 1.484, 15.326], [6.605, 6.855, 16.458], [3.028, 2.451, 18.954], [8.542, 7.966, 15.28], [5.468, -0.332, 12.806]]}, "run_times": ["melt and quench of 2 cells with the learned potential PET-MAD, 64 runs (153 atoms): 1,910 to 5,342 s each on 4 vCPUs (AMD EPYC, Intel Xeon).", "r²SCAN relaxation, 128 runs (153 atoms): 105 to 599 s each on 16 vCPUs (AMD EPYC, Intel Xeon).", "HSE06 single point, 3 runs (153 atoms): 315 to 392 s each on 16 vCPUs (AMD EPYC)."]}